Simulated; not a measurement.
{"formula": "In7AlAs8", "space_group": "F-43m", "property": "band gap's change with temperature", "method": {"name": "the non-adiabatic theory of Allen, Heine and Cardona, with r²SCAN's electrons and harmonic phonons from displaced atoms in a supercell, and a learned potential's thermal expansion", "program": "VASP 6.6.1, with our DFT code for the Born charges, the electronic permittivity and the expansion's effect on the gap; UPET 0.3.1 for the learned potentials; phonopy 4.13.0 to test the phonons; and our own scripts for the force constants, the longest polar waves, Fröhlich's estimate and the expansion", "known_error": "In our tests on tetrahedral group IV, III–V and II–VI semiconductors, 12 slopes near 300 K were typically 12% off measurement, mostly too gentle, and 15 zero-point shifts 40% off (most against the values in Miglio et al., arXiv:2011.12765), mostly too large in size, but other crystals may err far more: in LiH the method missed nearly all of the gap's measured fall from 0 to 300 K."}, "notes": ["Each shift, and each change of the cell, is from the static crystal, whose atoms are at rest. A band edge's shift is positive upward in energy. The edges' wave vectors are the ground state's, and a real or warm crystal may order its valleys otherwise. Excitons, spin–orbit coupling and the phonons' anharmonicity are left out.", "The thermal expansion is by the quasi-harmonic approximation to first order, in the learned potential PET-OMAD, on a structure that the potential relaxed and DFT didn't. Its strains are put on the cell that is given, and DFT gives their effect on the gap.", "Such potentials' expansions are typically 10 to 20% off measurement, and sometimes far more.", "The phonons were calculated in one supercell, of 64 atoms and with one wave vector for its electrons, and interpolated to a mesh of 10×10×10, with a correction for longer polar waves.", "The interpolation has the atoms' dipoles but not their quadrupoles, which overstates the piezoelectric coupling to sound, and can steepen the gap's fall by a few hundredths of a meV/K.", "The vibrations are calculated without rVV10, in the cell that was relaxed with it.", "Fröhlich's binding, αħω, is what the field of the polar phonons alone would give a carrier at its band edge, and is only for comparison. Its mass is the square of the mean of √m over directions and over the edge's bands, a polar phonon's energy from the edge.", "The gap at 300 K is the ground state's gap plus the shift, so it has that gap's error."], "caution": "Some of these results are doubtful; see the notes after them.", "structure": {"cell": {"a": 12.055}, "sites": [["In", "4a", 0, 0, 0], ["In", "24g", 0.0007, 0.25, 0.25], ["Al", "4b", 0.5, 0.5, 0.5], ["As", "16e", 0.3804, 0.3804, 0.3804], ["As", "16e", 0.875, 0.875, 0.875]], "relaxed_in": "r²SCAN+rVV10", "starting_structure": "an ordered model of a disordered alloy, made by putting other elements into a structure from the Materials Project or the Crystallography Open Database and relaxing it with the learned potential PET-OMat"}, "values": {"slope_at_300_K_meV_per_K": -0.27, "zero_point_shift_meV": -46, "shift_at_300_K_meV": -102, "change_from_0_to_300_K_meV": -56, "band_gap_at_300_K_in_r²SCAN+rVV10_eV": 0.3, "by_vibrations_at_a_fixed_lattice": {"slope_at_300_K_meV_per_K": -0.2, "zero_point_shift_meV": -27, "shift_at_300_K_meV": -72}, "by_thermal_expansion": {"slope_at_300_K_meV_per_K": -0.08, "zero_point_shift_meV": -19, "shift_at_300_K_meV": -30}, "valence_edge_at_a_fixed_lattice": {"slope_at_300_K_meV_per_K": 0.14, "zero_point_shift_meV": 19, "shift_at_300_K_meV": 52}, "conduction_edge_at_a_fixed_lattice": {"slope_at_300_K_meV_per_K": -0.05, "zero_point_shift_meV": -9, "shift_at_300_K_meV": -20}, "frohlich_coupling": {"hole": 0.23, "electron": 0.059}, "frohlich_binding_meV": {"hole": 7, "electron": 2}, "frohlich_mass_m_e": {"hole": 0.46, "electron": 0.031}, "mean_electronic_permittivity": 12.0, "mean_static_permittivity": 14.7, "mean_polar_phonon_meV": 30, "mean_phonon_meV": 20, "rms_displacement_along_one_axis_pm": {"Al": {"0 K": 5.4, "300 K": 10.0}, "As": {"0 K": 4.2, "300 K": 9.9}, "In": {"0 K": 4.2, "300 K": 10.9}}, "volume_change_in_a_learned_potential_percent": {"0 K": 0.34, "300 K": 0.53}}, "ground_state": {"method": "r²SCAN+rVV10", "program": "our DFT code", "energy_above_hull_meV_per_atom": 8, "band_gap_eV": 0.41, "magnetic_order": "none"}, "notes_on_the_results": {"notes": ["A second learned potential, PET-MAD, gives its own expansion, likewise of a structure that it relaxed, which moves the gap by −19 meV at 0 K and −32 meV at 300 K, with a slope of −0.085 meV/K.", "Halving that mesh moves the shifts at 0 and 300 K by 6 and 5 meV, and the slope by 0.01 meV/K.", "The gap is narrower than any on which the supercell's one wave vector has been tested, so that may screen the vibrations wrongly.", "In VASP's runs for the vibrations, the gap between the wave vectors of the ground state's edges is 0.42 eV before any shift.", "The remaining notes are on the crystal's structure and ground state.", "In r²SCAN+rVV10, a gap as narrow as this crystal's is often half the real one, or less."]}, "run_times": {"this_property": ["Our DFT code, r²SCAN single point (16 atoms, 5×5×5 k-mesh): 15 s on 4 vCPUs (AMD EPYC).", "Our DFT code, r²SCAN DFPT permittivity and Born charges with their ground state (16 atoms, 5×5×5 k-mesh, 5×5×5 k-mesh for the density and further k-points of its own for the field's response): 87 s on 16 vCPUs (AMD EPYC).", "The learned potential PET-OMAD, relaxation, and quasi-harmonic phonons in supercells (16-atom unit cell): 53 s on 4 vCPUs (AMD EPYC).", "Our DFT code, r²SCAN+rVV10 single point, 7 runs (16 atoms, 5×5×5 k-mesh): 16 to 19 s each on 4 vCPUs (AMD EPYC), summing to 2.0 min.", "Our DFT code, r²SCAN+rVV10 single point with band energies, 7 runs (16 atoms, 4×4×4 k-mesh, bands at 8 k-points): 13 to 15 s each on 4 vCPUs (AMD EPYC), summing to 97 s.", "The learned potential PET-MAD, relaxation, and quasi-harmonic phonons in supercells (16-atom unit cell): 74 s on 4 vCPUs (AMD EPYC)."]}}